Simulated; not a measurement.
{"formula": "LaCu2Ge2", "space_group": "I4/mmm", "property": "pair of antisites", "of": {"defect": "Cu and Ge on each other's sites", "charge": 0}, "method": {"name": "r²SCAN supercell, relaxed in a fixed cell", "program": "dft", "known_error": "It wasn't checked against measurement; in our tests larger cells changed it by up to 0.52 eV, and may change it by more where the two atoms aren't neighbours or leave their sites."}, "notes": ["Two nearby atoms of unlike elements, from among Cu, Ge and La, were exchanged in a supercell of 50 atoms that repeats every 9.4 Å, and all atoms were relaxed in the fixed cell."], "caution": "The crystal's structure or ground state is in some doubt; see the notes after the results.", "values": {"energy_to_exchange_two_nearby_atoms_eV": 1.4}, "structure": {"cell": {"a": 4.224, "c": 10.136}, "sites": [["La", "2a", 0, 0, 0], ["Cu", "4d", 0, 0.5, 0.25], ["Ge", "4e", 0, 0, 0.3743]], "relaxed_in": "r²SCAN", "starting_structure": "a calculated one from the Materials Project"}, "ground_state": {"method": "r²SCAN", "program": "dft", "energy_above_hull_meV_per_atom": 0, "magnetic_order": "none"}, "notes_on_the_results": {"notes": ["The cheapest pair that stays exchanged is Cu–Ge (2.46 Å), whose exchange takes 1.40 eV.", "The mean distance to the atoms that were nearest to each site goes from 2.46 to 2.54 Å with Ge on Cu's site (3 Ge and 1 Cu, which end at 2.35 to 2.63 Å) and from 2.48 to 2.45 Å with Cu on Ge's site (2 Ge and 3 Cu, which end at 2.35 to 2.53 Å).", "A learned potential (PET-OMat) gave DFT its first guesses, and found no other low minimum by pushing the atoms around this pair, leaving aside any in which it goes back. Also relaxed: Cu–La (5.36 Å) from its first guess, 4.31 eV higher; Cu–La (5.36 Å) from a pushed guess, 4.35 eV higher; Ge–La (3.79 Å), 4.67 eV higher. Part of that comparison is only on the relaxation's coarser k-points. Ge–La (3.25 Å) and Cu–La (3.30 Å) don't count, since on relaxing one of the two atoms goes back to its own site.", "The remaining notes are on the crystal's structure and ground state.", "Learned potentials relaxed some other structures of this formula and put them higher, and DFT didn't calculate them, so one may still be lower."]}, "run_times": {"this_property": ["The learned potential PET-OMat, relaxations of a supercell with an antisite pair, 2 runs (50 atoms): 33 s (2 defect positions) and 40 s (3 defect positions) on 16 vCPUs.", "r²SCAN relaxation in a fixed cell, 8 runs (50 atoms, 18 k-points): from 48 s (4 steps) to 5.3 min (28 steps) on 16 vCPUs (AMD EPYC), summing to 15 min.", "r²SCAN single point, 16 runs: from 32 s (5 atoms, 1,750 k-points) to 5.0 min (50 atoms, 175 k-points) on 16 vCPUs (AMD EPYC), summing to 33 min.", "r²SCAN single point (5 atoms, 180 k-points): 12 s on 4 vCPUs (AMD EPYC).", "Together these used 13 vCPU-hours.", "Its runs, timed or not, include those on the perfect crystal."]}}